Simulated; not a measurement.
{"formula": "TlScS2", "space_group": "P6_3/mmc", "property": "dielectric response", "method": {"name": "r²SCAN perturbation theory, at 0 K", "program": "dft"}, "notes": ["In our tests on crystals that have gaps under 1.5 eV and no Pb or Bi, the electronic permittivity was up to 40% off.", "The indices and the reflectance, at normal incidence, hold well below the gap and above the vibrations, and the polarisability is by Clausius and Mossotti's relation. A single permittivity is a mean over directions, and the single index and the reflectance follow from the mean electronic permittivity. The principal indices are listed lowest first, and the birefringence is their spread.", "Tensors have x along a and y in the plane of a and b, and a Born tensor is that of the atom at its site's listed position, with a row for each direction of the field.", "The listed frequencies are harmonic, at Γ and transverse, with each degenerate set given once. Stability away from Γ wasn't calculated.", "The values leave out spin–orbit coupling.", "The remaining notes are on the crystal's structure and ground state.", "With spin–orbit coupling a gap in r²SCAN is usually too narrow, so it needn't be nearer the real one than the gap without."], "caution": "Some of these results are doubtful; see the notes after them.", "structure": {"cell": {"a": 3.785, "c": 14.961}, "sites": [["Tl", "2c", "1/3", "2/3", 0.25], ["Sc", "2a", 0, 0, 0], ["S", "4f", "1/3", "2/3", 0.5945]], "relaxed_in": "r²SCAN", "starting_structure": "a calculated one from the Materials Project"}, "values": {"static_permittivity": 27.9, "electronic_permittivity": 7.89, "ionic_permittivity": 20.0, "refractive_index": 2.81, "principal_refractive_indices": [2.762, 2.762, 2.904], "birefringence": 0.142, "reflectance_below_the_gap": 0.226, "electronic_polarisability_Å3_per_formula_unit": 15.4, "static_permittivity_tensor": [[22.2, 0, 0], [0, 22.2, 0], [0, 0, 39.3]], "electronic_permittivity_tensor": [[7.63, 0, 0], [0, 7.63, 0], [0, 0, 8.43]], "born_charges_e": [{"site": "Tl", "mean": 2.24, "tensor": [[1.6, 0, 0], [0, 1.6, 0], [0, 0, 3.54]]}, {"site": "Sc", "mean": 3.82, "tensor": [[4.4, 0, 0], [0, 4.4, 0], [0, 0, 2.65]]}, {"site": "S", "mean": -3.03, "tensor": [[-3.0, 0, 0], [0, -3.0, 0], [0, 0, -3.09]]}], "infrared_active_frequencies_cm-1": [58, 76, 217, 312], "permittivity_that_each_adds": [2.37, 9.38, 7.34, 0.91], "other_optical_frequencies_cm-1": [33, 54, 76, 115, 209, 212, 220, 291, 292, 367], "highest_polar_longitudinal_frequency_cm-1": 367}, "ground_state": {"method": "r²SCAN", "program": "dft", "energy_above_hull_meV_per_atom": 0, "magnetic_order": "none"}, "notes_on_the_results": {"notes": ["The k-mesh may be coarse for the vibrations. It wasn't refined further, since a small error in their forces would change the static permittivity by under 4%.", "Of the 20.0 that the ions add to the mean permittivity, 9.38 comes from the vibration at 76 cm⁻¹ (kinetic energy 52% S, 34% Tl and 14% Sc), 7.34 from that at 217 cm⁻¹ (56% Sc and 44% S) and 2.37 from that at 58 cm⁻¹ (35% S, 35% Tl and 30% Sc). The polar vibrations' mean frequency, weighted by what each adds and taken over inverse squares, is 90 cm⁻¹.", "The lowest optical vibration's kinetic energy is 100% Tl, and the highest one's 56% Sc and 44% S.", "The structure's symmetry forbids piezoelectricity.", "The remaining notes are on the crystal's structure and ground state.", "Without spin–orbit coupling, a narrow gap in r²SCAN of a compound of Sb, Te, Hg or Tl can be too wide as well as too narrow."], "on_the_method": {"known_error": "In our tests against measurements, in r²SCAN, electronic permittivities over 5, in transition metals' compounds, were typically 16% too high (12 crystals), and static ones from 20 to 40 were 16% off (20, mostly measured at room temperature)."}}, "run_times": {"this_property": ["r²SCAN DFPT Γ-point phonons, permittivity and Born charges with their ground state (8 atoms, 98 k-points, further k-points of its own for the field's response): 25 s on 16 vCPUs (AMD EPYC)."]}}